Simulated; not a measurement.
{"formula": "Sr4ZrN4", "space_group": "P-1", "property": "lattice thermal conductivity", "of": {"temperature_K": 300}, "method": {"name": "the phonons' Boltzmann equation with three-phonon, four-phonon and isotope scattering, and wave-like tunnelling between branches, on forces from r²SCAN", "program": "The DFT code, phono3py 4.13 and FourPhonon 1.3, with our own scripts for the force constants", "known_error": "In our test of r²SCAN near 300 K on 44 crystals that are bonded in three dimensions, it lay typically 13% above single crystals' measured values and 50% above polycrystals', and one in ten was off by a factor of 2."}, "notes": ["The crystal is taken as perfectly ordered, and any mixing of its elements on one kind of site, as in a solid solution, would usually lower the conductivity, and greatly if their masses differ widely.", "The conductivity is a mean over directions, for the perfect lattice as it is at 0 K, whether or not that survives to this temperature.", "The force constants were fitted to the forces in 142 randomly displaced supercells, with Born charges found by perturbation theory with r²SCAN.", "The strongest bonds set the cubic forces' share, which says little of a loosely held atom.", "The carriers' medians are weighted by the heat that each mode carries, and that of the free path needn't be the product of the other two. These medians follow whichever modes still carry the heat, so more scattering can raise them.", "Branches are counted from the lowest at each wavevector.", "The phonons' mesh has 405 wavevectors, and a listed mode's share of the heat is that of all its equivalent wavevectors together. The modes nearest Γ also stand for the longer waves that the mesh misses, so their shares, and those of the lowest frequencies, depend on the mesh.", "Tunnelling between branches is in the conductivity, and is left out of the shares of the heat and of the medians.", "An element's sites are numbered in the order in which the structure lists them.", "Wavevectors q are in the reciprocal axes of the conventional cell.", "The remaining notes are on the crystal's structure and ground state.", "The gap in r²SCAN is typically 20 to 30% too narrow, by our tests."], "structure": {"cell": {"a": 6.48, "b": 6.47, "c": 9.686, "alpha": 79.84, "beta": 71.52, "gamma": 67.68}, "sites": [["Sr", "2i", 0.0199, 0.2693, 0.4283], ["Sr", "2i", 0.0934, 0.7552, 0.1794], ["Sr", "2i", 0.2624, 0.2518, 0.0181], ["Sr", "2i", 0.4546, 0.2338, 0.6059], ["Zr", "2i", 0.3481, 0.7156, 0.7595], ["N", "2i", 0.1391, 0.516, 0.804], ["N", "2i", 0.2037, 0.9718, 0.6159], ["N", "2i", 0.3235, 0.4826, 0.3692], ["N", "2i", 0.3399, 0.8691, 0.9347]], "relaxed_in": "r²SCAN", "starting_structure": "a calculated one from the Materials Project"}, "values": {"conductivity_W_per_m_K": 3.0, "conductivity_by_axis_W_per_m_K": {"a": 2.9, "b": 3.0, "c": 2.9}, "principal_conductivities_W_per_m_K": [2.7, 3.0, 3.3], "isotopically_pure_conductivity_W_per_m_K": 3.0, "conductivity_in_100_nm_grains_W_per_m_K": 2.1, "conductivity_by_axis_within_one_100_nm_grain_W_per_m_K": {"a": 2.1, "b": 2.1, "c": 2.1}, "frequency_below_which_heat_is_carried_in_100_nm_grains_cm-1": {"50%": 60, "90%": 175}, "percent_of_heat_by_the_lowest_three_branches_in_100_nm_grains": 56, "lattice_thermal_diffusivity_mm2_per_s": 1.7, "isochoric_heat_capacity_MJ_per_m3_K": 1.81, "heat_carriers": {"median_free_path_nm": 34, "median_speed_km_per_s": 2.7, "median_lifetime_ps": 11, "percent_of_heat_capacity_that_carries_half_the_heat": 0.63}, "frequency_below_which_heat_is_carried_cm-1": {"50%": 43, "90%": 146}, "percent_of_heat_by_frequency_cm-1": {"0 to 25": 21, "25 to 50": 36, "50 to 75": 17, "75 to 100": 8, "100 to 125": 4, "125 to 150": 4, "150 to 175": 3, "175 to 200": 1, "200 to 225": 1, "over 225": 5}, "percent_of_heat_by_branch": {"1": 19, "2": 34, "3": 15, "4": 6, "5": 3, "6": 3, "7 to 54": 20}, "modes_that_carry_the_most_heat": [{"branch": 2, "at": "q = (0, 0, 1/5)", "equivalent_wavevectors": 2, "frequency_cm-1": 20, "speed_km_per_s": 2.9, "lifetime_ps": 100, "percent_of_heat": 3.8}, {"branch": 3, "at": "q = (0, 1/9, 0)", "equivalent_wavevectors": 2, "frequency_cm-1": 34, "speed_km_per_s": 5.4, "lifetime_ps": 32, "percent_of_heat": 3.4}, {"branch": 1, "at": "q = (1/9, 0, 0)", "equivalent_wavevectors": 2, "frequency_cm-1": 18, "speed_km_per_s": 3.3, "lifetime_ps": 60, "percent_of_heat": 2.4}, {"branch": 1, "at": "q = (1/9, 1/9, 0)", "equivalent_wavevectors": 2, "frequency_cm-1": 20, "speed_km_per_s": 2.8, "lifetime_ps": 81, "percent_of_heat": 2.4}, {"branch": 3, "at": "q = (1/9, 0, 0)", "equivalent_wavevectors": 2, "frequency_cm-1": 33, "speed_km_per_s": 5.0, "lifetime_ps": 25, "percent_of_heat": 2.3}, {"branch": 2, "at": "q = (1/9, 0, 1/5)", "equivalent_wavevectors": 2, "frequency_cm-1": 23, "speed_km_per_s": 2.8, "lifetime_ps": 66, "percent_of_heat": 2.1}, {"branch": 3, "at": "q = (0, 0, 1/5)", "equivalent_wavevectors": 2, "frequency_cm-1": 36, "speed_km_per_s": 4.9, "lifetime_ps": 18, "percent_of_heat": 1.9}, {"branch": 2, "at": "q = (1/9, 1/9, 0)", "equivalent_wavevectors": 2, "frequency_cm-1": 21, "speed_km_per_s": 3.1, "lifetime_ps": 48, "percent_of_heat": 1.8}], "heat_capacity_weighted_anharmonic_linewidth_percent_of_frequency": 3.0, "cubic_forces_at_classical_thermal_displacements_percent_of_harmonic": 15, "four_phonon_percent_of_heat_carrying_phonons_scattering": 8, "tunnelling_percent_of_conductivity": 13}, "ground_state": {"method": "r²SCAN", "program": "dft", "energy_above_hull_meV_per_atom": 0, "magnetic_order": "none"}, "notes_on_the_results": {"notes": ["The direction of the lowest principal value lies 49° from the normal to a and b.", "The conductivity would be 8% higher without four-phonon scattering, and 1% lower in the relaxation-time approximation.", "Our own correction for the longest sound waves, which phono3py's mesh samples poorly, gives 14% of the conductivity.", "The grains' walls are taken to scatter every phonon. The conductivity in grains includes 0.39 W/(m K) of tunnelling, which was calculated again with the walls' scattering added to the modes' widths. The values by axis within one grain include tunnelling.", "Tunnelling isn't calculated again for the mean values without four-phonon scattering and with one isotope of each element, but is held at 0.38 W/(m K).", "By the fitted force constants, the lowest optical mode at Γ is 49 cm⁻¹, with 91% of its kinetic energy on Sr (60% on Sr2 and 26% on Sr3); and the lowest mode of the waves that double the cell, at q = (0, 0, 1/2), is 28 cm⁻¹, with 83% of its kinetic energy on Sr (37% on Sr2 and 21% on Sr4). Under 40 cm⁻¹ the fit can be off by tens of cm⁻¹, and can hide a weak instability. A mode can be low because its atoms are heavy, so these shares needn't show which atom is held most loosely.", "A separate calculation of its harmonic spectrum, by frozen waves, found no imaginary mode at its own wavevectors."]}, "run_times": {"this_property": ["Drawing of randomly displaced supercells: 5 s on 4 vCPUs (Intel Xeon).", "r²SCAN single point, 146 runs: from 6 s (54 atoms, 6 k-points) to 54 s (90 atoms, 4 k-points) on 16 vCPUs, summing to 40 min.", "r²SCAN DFPT permittivity and Born charges with their ground state (18 atoms, 75 k-points, further k-points of its own for the field's response): 78 s on 16 vCPUs (AMD EPYC).", "phono3py and FourPhonon, phonon Boltzmann transport with three-phonon scattering and randomly sampled four-phonon processes, after a fit of force constants to given forces (18 atoms, 405 three-phonon q-points): 15 min on 16 vCPUs (AMD EPYC).", "Together these used 15 vCPU-hours."]}}